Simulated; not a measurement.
{"formula": "Mg2V2O7", "space_group": "P-1", "property": "point defect", "of": {"defect": "Mo on V's site", "site": ["V", "2i", 0.4621, 0.1524, 0.3598]}, "method": {"name": "DD-RSH-CAM supercell at one k-point, with the atoms relaxed from where r²SCAN left them after a search in PBEsol, and corrected for its size, with r²SCAN's changes of energy in a larger supercell of 176 atoms", "program": "VASP 6.6.1, with our DFT code for the band gap and the permittivities, and pydefect 0.10.1 for the correction", "known_error": "Seventeen donors' levels were 0.19 eV from measured ones on average, but the six deeper than 0.1 eV were 0.4 off and the worst 1.7; those tests had no larger supercell and no relaxation in the hybrid."}, "notes": ["Only the nearest neighbours are listed, so longer bonds may be left out. An element's sites are numbered in the order in which the structure lists them.", "The remaining notes are on the crystal's structure and ground state.", "A real form can lie above another if it is made at high pressure or temperature. DFT can also misrank two forms, as r²SCAN puts rutile above anatase, and hcp Co above bcc.", "In our tests on thirteen oxides of pentavalent V, the gap in r²SCAN was from 13% narrower than the measured one to 30% wider, and more often wider."], "values": {"host_band_gap_eV": 6.54, "stable_charges": [1, 0], "further_charges_may_be_stable": true, "transition_levels": [{"charges": "+1/0", "above_valence_band_eV": 2.89, "below_conduction_band_eV": 3.65}], "capture_of_a_carrier": {"charge_before": 1, "captures": "electron", "zero_phonon_line_eV": 3.65, "relaxation_energy_eV": 1.33, "mean_phonon_energy_meV": 96, "huang_rhys_factor": 13.8, "classical_barrier_to_nonradiative_capture_eV": 1.01, "emission_peak_if_radiative_eV": 2.32, "emission_width_at_300_K_eV": 0.86}}, "structure": {"cell": {"a": 4.93, "b": 5.407, "c": 10.593, "alpha": 101.01, "beta": 102.38, "gamma": 98.56}, "sites": [["Mg", "2i", 0.012, 0.2896, 0.084], ["Mg", "2i", 0.0738, 0.2869, 0.5832], ["V", "2i", 0.3575, 0.2905, 0.8634], ["V", "2i", 0.4621, 0.1524, 0.3598], ["O", "2i", 0.1325, 0.4599, 0.7863], ["O", "2i", 0.1925, 0.0784, 0.933], ["O", "2i", 0.2095, 0.0543, 0.4379], ["O", "2i", 0.2642, 0.6147, 0.5402], ["O", "2i", 0.2929, 0.5813, 0.0449], ["O", "2i", 0.317, 0.2636, 0.2345], ["O", "2i", 0.3981, 0.1193, 0.7096]], "relaxed_in": "r²SCAN", "starting_structure": "a measured one from the Crystallography Open Database"}, "ground_state": {"method": "r²SCAN", "program": "our DFT code", "energy_above_hull_meV_per_atom": 9, "magnetic_order": "none"}, "notes_on_the_results": {"notes": ["Charges from +1 to −1 were calculated, in a supercell of 88 atoms whose images lie 10.5 Å apart. There, at one mean-value k-point, away from Γ, VASP relaxed 31 defect structures with PBEsol, and then, with r²SCAN, the best at each charge that the defect held. A relaxation stops, often at its first step in the second functional, once it is predicted to gain under 4 meV more in the first or 8 meV in the second, and that gain is counted. One that runs out of steps may have up to 50 meV left. The size correction (after Kumagai and Oba) uses a static permittivity of 7.6 to 18.7 by axis. Each of two sites of V had its own search through the charges. The numbers here are for the site V2, on which the defect costs least in r²SCAN, to within 0.05 eV, at a charge of 0.", "VASP then relaxed the perfect cell and two of the defect's structures in DD-RSH-CAM, on the same lattice. The perfect cell's atoms moved by up to 0.19 Å, which gained 1.37 eV, and the defect's structures were given the same moves beforehand. The valence-band top is the perfect cell's highest level, moved by r²SCAN's step from its k-point to the true top. The gap of 6.54 eV is DD-RSH-CAM's by our DFT code on r²SCAN's structure, plus the 0.42 eV by which relaxing widened it at the cell's k-point. DD-RSH-CAM's share of exact exchange falls from 100% at short range to 27% at long range, which is the inverse of the crystal's electronic permittivity, and is half way between at 0.4 Å. Where a band edge is made of d levels whose shell isn't full, DD-RSH-CAM's gap can be far too wide: by 1 to 3 eV in the monoxides from MnO to NiO (Liu et al., 2020, J. Phys.: Condens. Matter 32, 015502). In our tests it is 0.7 eV too wide in TiO₂, whose shell is empty, and in LiCoO₂, whose cobalt has no moment, it is 6.5 eV where HSE06 gives 4.2.", "With r²SCAN, VASP also relaxed the states that are stable or nearly so in a larger supercell, of 176 atoms whose images lie 13.2 Å apart, and corrected them likewise. That changed their energies by 0.00 eV at +1 and −0.03 eV at 0. DD-RSH-CAM wasn't run in that cell, and its energies at those charges are given the same changes.", "As the Fermi level rises through the gap, the defect's charge goes from +1 to 0. (+1/0) lies 2.89 eV above the valence-band top and 3.65 eV below the conduction-band bottom. No negative state was found to be stable in the gap.", "Counting from the valence-band top, the study from r²SCAN's energies, in HSE06's gap of 4.3 eV, has (+1/0) at 3.14 eV. That puts (+1/0) 1.18 eV below HSE06's conduction-band bottom.", "At a charge of +1, it has 4 O at 1.67 to 1.79 Å, where V had 4 O at 1.60 to 1.78 Å. At a charge of 0, with one unpaired electron and 95% of the atoms' spin on one V, it has 4 O at 1.68 to 1.76 Å, where V had 4 O at 1.60 to 1.78 Å.", "The defect's own relaxation in DD-RSH-CAM gained 0.07 eV at +1 and 0.38 eV at 0.", "At a charge of +1 the defect can capture an electron from the conduction-band bottom, which frees 3.65 eV. The atoms then move, by 2.6 amu^½ Å in mass-weighted distance, and give 1.33 eV to phonons, so the emission peaks at 2.32 eV. Of that relaxation, 0.27 eV is the correction for the cell's size, mostly for the ions' polarisation beyond it. The motion and its forces are only those within the cell. By the forces that set off that motion, the phonons' mean energy is 96 meV, and so the Huang–Rhys factor is 14. That makes the band 0.84 eV wide at half its height in the cold, and 0.86 eV at 300 K. The two states' parabolas cross 1.0 eV up, which is the classical barrier to capture without light. Any error in DD-RSH-CAM's gap passes into these energies. Stiff modes rule the phonons' mean energy, so the Huang–Rhys factor is a lower bound. This isn't the light of a transition within Mo's own d or f shells, which wasn't calculated. This hybrid's light wasn't checked against measurement.", "Where Mo has a partly filled d or f shell, its levels are less sure, since its starting structures and spins come from semilocal functionals, and a hybrid too can misplace such a shell. At a charge of −1 the extra electrons spread widely from each of the search's usual starting structures that settled in PBEsol, whose conduction band lies too low. A DX centre isn't ruled out.", "The levels on the other site are only for information, and are from r²SCAN's energies in the first supercell, counted from HSE06's valence-band top. On V1 it costs 0.22 eV more in mid-gap, and has (+1/0) at 3.28 eV; (0/−1) at 3.82 eV.", "The remaining notes are on the crystal's structure and ground state.", "The crystal lies 9 meV per atom above another structure of this formula, a measured one (COD 9009746) in space group P2_1/c."]}, "run_times": {"this_property": ["Our DFT code, r²SCAN DFPT permittivity and Born charges with their ground state (22 atoms, 40 k-points, further k-points of its own for the field's response): 9 s on 16 vCPUs (AMD EPYC).", "Our DFT code, RPA@r²SCAN dielectric matrix at one q-point with its ground state (22 atoms, 4 k-points, 1,107 empty bands, 150 eV screening cutoff): 42 s on 16 vCPUs (AMD EPYC).", "Our DFT code, DD-RSH-CAM single point (22 atoms, 24 k-points): 95 s on 16 vCPUs (AMD EPYC).", "Our DFT code, DD-RSH-CAM's screened stand-in single point with band energies (22 atoms, 24 k-points, bands at 5 k-points): 2.0 min on 16 vCPUs (AMD EPYC).", "Our DFT code, r²SCAN single point (22 atoms, 40 k-points): 23 s on 4 vCPUs (Intel Xeon).", "Our DFT code, HSE06 single point with band energies (22 atoms, 24 k-points, bands at 5 k-points): 97 s on 16 vCPUs (AMD EPYC).", "Our DFT code, r²SCAN single point with band energies (22 atoms, 84 k-points, bands at 4 k-points): 7 s on 16 vCPUs (AMD EPYC).", "Our DFT code, r²SCAN DFPT Γ-point phonons, permittivity and Born charges with their ground state (22 atoms, 40 k-points, further k-points of its own for the field's response): 5 s on one H100 GPU.", "pydefect, finite-size charge corrections, 32 runs: 2 to 3 s each on 4 vCPUs (AMD EPYC), summing to 73 s.", "Its runs, timed or not, include those on the perfect crystal, and the semilocal search for the defect's structures."]}}